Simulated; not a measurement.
{"material": "amorphous Ca₀.₉Al₀.₁O₀.₉N₀.₁ on GaN", "family": "amorphous insulators on GaN and silicon carbide", "design": {"channel": "GaN", "host": "Ca", "guest": "Al", "share": 0.1, "nitrogen": 0.1}, "what": "one cell of amorphous Ca₀.₉Al₀.₁O₀.₉N₀.₁", "formula": "Al6Ca52N6O52", "method": "Quenched from the melt with the learned potential PET-MAD, which also gave the vibrations, and relaxed with its cell in r²SCAN (our DFT code). The gap with vibrations is from one snapshot, so its difference from the gap at rest is noisy. A gap is at Γ. It passes over one filled level for every 20 anions, and up to as many empty ones that are spread over fewer than ten atoms. The optical permittivity is from r²SCAN in VASP.", "check_against_measurements": {"summary": "Barriers for holes were compared with 18 photoemission values from three groups, mostly of simple oxides on GaN. A change of insulator within one group's values was 0.63 eV off, against 1.03 eV for predicting no change, but among the metal oxides alone it was hardly better than predicting no change. Barriers for electrons failed the same check (1.6 eV off, no better than no change), and oxynitrides, the interface's own dipole and the other properties are unchecked.", "properties": {"barrier for holes": {"bar": "missed, with an error in a change of 0.63 eV, where 0.5 was allowed and predicting no change gives 1.03", "least_change_taken_as_resolved": "0.65 eV"}}, "failed": {"barrier for electrons": "an error in a change of 1.63 eV, against a bar of 0.50 and 1.60 for predicting no change"}}, "known_limit": "Against 12 measured cases on GaN and SiC, ten of this method's conduction edges were within about 0.8 eV, as often high as low. MgO's was about 3 eV too low, and that of an oxide of Al and Ti 1.5 eV too high. So a change in the barrier for electrons between insulators was no better than predicting none.", "caveats": ["By our own rule, a cell is partly crystallised if its cations' strongest Bragg peak is over half a perfect crystal's. Glassy ones have 0.15 to 0.4 of it, and some lie between.", "The hybrid's gaps of these glasses can miss those of real films by about 2 eV either way. Silica's is 9.9 eV against a measured 8.9 (Afanas'ev and Stesmans, 2000), and MgO's barriers on GaN are 2.3 eV for holes and 0.1 for electrons, against a measured 1.2 and 2.8 (Supardan and colleagues, 2019)."], "quench_ps": 13.8, "partly_crystallised": false, "gap_ev": {"r2scan": 2.132, "hse06": 2.803, "dielectric_dependent_pbe0": 3.899, "dielectric_dependent_pbe0_with_vibrations": 3.981}, "cations": {"Al": {"anions_around": 4.0, "median_bond_angstrom": 1.818}, "Ca": {"anions_around": 5.077, "median_bond_angstrom": 2.342}}, "largest_force_left_ev_angstrom": 0.126, "structure_from_learned_potential": {"lattice_angstrom": [[12.611, 0.0, 0.0], [0.0, 12.611, 0.0], [0.0, 0.0, 12.611]], "sites_fractional": [["O", 0.4666, 0.6883, 0.2637], ["Ca", 0.0808, 0.2155, 0.1169], ["O", 0.7812, 0.7669, 0.4713], ["Ca", 0.8474, 0.8672, 0.3302], ["Ca", 0.5364, 0.3813, 0.5837], ["O", 0.3581, 0.3006, 0.8649], ["Ca", 0.3583, 0.5274, 0.7172], ["Ca", 0.3573, 0.74, 0.3979], ["Al", 0.187, 0.0975, 0.7036], ["O", 0.5251, 0.0393, 0.1697], ["O", 0.1867, 0.8371, 0.4117], ["Ca", 0.6587, 0.4501, 0.2966], ["N", 0.9225, 0.2463, 0.5245], ["O", 0.3571, 0.8682, 0.0682], ["Ca", 0.3173, 0.6845, 0.1505], ["N", 0.6711, 0.5965, 0.8858], ["O", 0.3433, 0.3551, 0.3699], ["Ca", 0.5606, 0.5895, 0.0498], ["O", 0.6667, 0.8477, 0.2721], ["O", 0.1682, 0.9813, 0.6251], ["O", 0.262, 0.6055, 0.3108], ["Ca", 0.8052, 0.3969, 0.5243], ["O", 0.7067, 0.3285, 0.6523], ["Ca", 0.7968, 0.916, 0.5642], ["O", 0.4147, 0.9171, 0.3555], ["O", 0.2377, 0.1105, 0.1268], ["Ca", 0.0473, 0.441, 0.9019], ["Al", 0.8673, 0.0197, 0.7561], ["O", 0.4425, 0.9296, 0.6165], ["Ca", 0.0701, 0.8417, 0.5522], ["Ca", 0.1336, 0.5054, 0.1329], ["Al", 0.0247, 0.0797, 0.8753], ["Ca", 0.417, 0.7613, 0.6545], ["Ca", 0.2011, 0.9576, 0.0397], ["O", 0.1253, 0.3593, 0.4677], ["Ca", 0.8838, 0.2914, 0.73], ["O", 0.031, 0.2181, 0.2812], ["O", 0.0428, 0.3842, 0.6844], ["O", 0.1314, 0.2003, 0.6276], ["Ca", 0.628, 0.691, 0.354], ["Ca", 0.0098, 0.7317, 0.0894], ["O", 0.7039, 0.0294, 0.4502], ["Ca", 0.8786, 0.6246, 0.4468], ["O", 0.0027, 0.656, 0.821], ["Ca", 0.2578, 0.2012, 0.965], ["O", 0.9742, 0.9717, 0.4279], ["Ca", 0.6973, 0.6942, 0.6203], ["Ca", 0.4613, 0.1894, 0.7649], ["Ca", 0.5509, 0.9113, 0.4664], ["O", 0.3452, 0.3817, 0.617], ["O", 0.6862, 0.5828, 0.181], ["N", 0.8161, 0.4591, 0.3579], ["Ca", 0.7392, 0.7532, 0.1363], ["Ca", 0.6894, 0.7756, 0.8946], ["O", 0.8206, 0.5553, 0.6092], ["O", 0.5371, 0.764, 0.7899], ["O", 0.9011, 0.7213, 0.2424], ["O", 0.8385, 0.0205, 0.2235], ["O", 0.0347, 0.6649, 0.5228], ["Ca", 0.9168, 0.8079, 0.8076], ["Ca", 0.9173, 0.9804, 0.0701], ["O", 0.9761, 0.5349, 0.0493], ["Ca", 0.0081, 0.0781, 0.5752], ["O", 0.5474, 0.5078, 0.433], ["N", 0.5425, 0.7352, 0.5094], ["O", 0.5784, 0.7961, 0.035], ["Ca", 0.1046, 0.6681, 0.3563], ["Ca", 0.2625, 0.4716, 0.4755], ["O", 0.2955, 0.7861, 0.7956], ["Ca", 0.4138, 0.7642, 0.9237], ["Ca", 0.3306, 0.961, 0.7648], ["Ca", 0.8991, 0.1263, 0.3576], ["O", 0.8795, 0.4354, 0.8325], ["O", 0.7422, 0.0499, 0.7041], ["O", 0.4344, 0.588, 0.881], ["Ca", 0.1747, 0.6681, 0.8654], ["O", 0.9381, 0.9349, 0.6655], ["O", 0.4825, 0.0227, 0.8467], ["Al", 0.5025, 0.5991, 0.535], ["Ca", 0.6879, 0.1624, 0.577], ["Ca", 0.9831, 0.3746, 0.3565], ["Ca", 0.8571, 0.5848, 0.9289], ["O", 0.3589, 0.6134, 0.5497], ["O", 0.8514, 0.7704, 0.9921], ["Ca", 0.67, 0.0281, 0.2677], ["Ca", 0.4987, 0.8495, 0.2027], ["O", 0.3201, 0.1318, 0.6854], ["N", 0.1687, 0.0719, 0.8491], ["O", 0.067, 0.9006, 0.1395], ["O", 0.1776, 0.6613, 0.0455], ["O", 0.0391, 0.5212, 0.2783], ["O", 0.9207, 0.9723, 0.8788], ["O", 0.2098, 0.4978, 0.8212], ["Ca", 0.2007, 0.2543, 0.3387], ["Al", 0.5517, 0.6176, 0.8057], ["Al", 0.0516, 0.3018, 0.5705], ["Ca", 0.9903, 0.558, 0.6721], ["O", 0.164, 0.3528, 0.0261], ["Ca", 0.3689, 0.0616, 0.2491], ["O", 0.2662, 0.105, 0.3938], ["O", 0.3995, 0.5224, 0.1083], ["N", 0.5467, 0.5544, 0.672], ["O", 0.0008, 0.1223, 0.0036], ["O", 0.9519, 0.1333, 0.7638], ["Ca", 0.3282, 0.4523, 0.959], ["Ca", 0.4081, 0.5043, 0.2851], ["O", 0.5183, 0.2074, 0.5887], ["Ca", 0.5034, 0.9738, 0.0131], ["Ca", 0.8775, 0.5456, 0.2028], ["Ca", 0.5909, 0.9377, 0.7325], ["Ca", 0.299, 0.9684, 0.4963], ["Ca", 0.7234, 0.4762, 0.752], ["Ca", 0.3529, 0.2219, 0.526], ["Ca", 0.1123, 0.9644, 0.3072], ["Ca", 0.2247, 0.3301, 0.7351], ["O", 0.7504, 0.8279, 0.7297]]}, "structure_after_r2scan": {"lattice_angstrom": [[12.29, 0.253, -0.316], [0.253, 12.868, -0.254], [-0.316, -0.254, 12.298]], "sites_fractional": [["O", 0.4481, 0.7021, 0.2083], ["Ca", 0.114, 0.2502, 0.0657], ["O", 0.7665, 0.7605, 0.4726], ["Ca", 0.8259, 0.8761, 0.3495], ["Ca", 0.5553, 0.3721, 0.586], ["O", 0.3617, 0.3052, 0.8706], ["Ca", 0.3554, 0.5187, 0.6998], ["Ca", 0.3685, 0.7436, 0.3644], ["Al", 0.1527, 0.1108, 0.723], ["O", 0.5349, 0.0716, 0.1762], ["O", 0.205, 0.7972, 0.4381], ["Ca", 0.6193, 0.4715, 0.2821], ["N", 0.9711, 0.2252, 0.4341], ["O", 0.3647, 0.9409, 0.0316], ["Ca", 0.3271, 0.5882, 0.1563], ["N", 0.6638, 0.6054, 0.8897], ["O", 0.348, 0.2468, 0.3507], ["Ca", 0.5592, 0.5958, 0.0499], ["O", 0.6446, 0.8628, 0.2774], ["O", 0.1699, 0.0057, 0.6216], ["O", 0.2691, 0.4925, 0.2877], ["Ca", 0.8095, 0.4217, 0.5326], ["O", 0.732, 0.329, 0.6551], ["Ca", 0.8105, 0.9072, 0.5798], ["O", 0.3975, 0.9305, 0.3392], ["O", 0.2721, 0.1696, 0.113], ["Ca", 0.0817, 0.4996, 0.947], ["Al", 0.8665, 0.0385, 0.7775], ["O", 0.4322, 0.9336, 0.6004], ["Ca", 0.0851, 0.845, 0.5992], ["Ca", 0.1061, 0.4766, 0.204], ["Al", 0.0102, 0.0843, 0.9195], ["Ca", 0.3997, 0.7651, 0.6342], ["Ca", 0.1931, 0.9942, 0.0603], ["O", 0.1856, 0.3102, 0.5142], ["Ca", 0.9118, 0.3028, 0.7465], ["O", 0.0541, 0.3053, 0.2242], ["O", 0.9829, 0.4002, 0.6027], ["O", 0.0674, 0.2113, 0.6672], ["Ca", 0.641, 0.6992, 0.3439], ["Ca", 0.0383, 0.7191, 0.0661], ["O", 0.6994, 0.0103, 0.4666], ["Ca", 0.898, 0.635, 0.483], ["O", 0.0152, 0.6654, 0.8677], ["Ca", 0.3175, 0.1553, 0.9322], ["O", 0.9703, 0.9014, 0.4607], ["Ca", 0.6809, 0.6964, 0.6186], ["Ca", 0.4688, 0.2133, 0.7608], ["Ca", 0.5483, 0.9065, 0.4524], ["O", 0.3812, 0.36, 0.6285], ["O", 0.6901, 0.6204, 0.1763], ["N", 0.7841, 0.4885, 0.3631], ["Ca", 0.7321, 0.7832, 0.1302], ["Ca", 0.6842, 0.7829, 0.8853], ["O", 0.8169, 0.5715, 0.6329], ["O", 0.5272, 0.7688, 0.7761], ["O", 0.905, 0.7707, 0.2278], ["O", 0.8443, 0.0141, 0.2292], ["O", 0.0485, 0.6749, 0.5948], ["Ca", 0.9192, 0.8131, 0.8202], ["Ca", 0.9191, 0.9379, 0.0806], ["O", 0.9749, 0.5545, 0.0905], ["Ca", 0.0166, 0.0625, 0.5123], ["O", 0.5137, 0.471, 0.4353], ["N", 0.5179, 0.7174, 0.4833], ["O", 0.58, 0.8386, 0.0209], ["Ca", 0.1585, 0.6239, 0.4613], ["Ca", 0.3288, 0.4177, 0.4389], ["O", 0.2814, 0.8069, 0.7713], ["Ca", 0.4084, 0.7978, 0.9194], ["Ca", 0.3243, 0.9756, 0.7433], ["Ca", 0.9667, 0.1347, 0.2525], ["O", 0.9112, 0.4544, 0.8434], ["O", 0.7354, 0.0523, 0.7186], ["O", 0.4176, 0.6081, 0.8733], ["Ca", 0.1978, 0.6729, 0.8471], ["O", 0.9483, 0.9646, 0.6854], ["O", 0.4758, 0.0535, 0.8397], ["Al", 0.487, 0.5849, 0.5208], ["Ca", 0.7023, 0.1554, 0.5809], ["Ca", 0.9442, 0.3866, 0.3472], ["Ca", 0.8515, 0.5932, 0.9534], ["O", 0.3371, 0.5894, 0.5331], ["O", 0.8469, 0.7801, 0.9864], ["Ca", 0.6761, 0.0429, 0.2835], ["Ca", 0.4786, 0.8683, 0.1796], ["O", 0.2909, 0.1557, 0.7105], ["N", 0.1498, 0.0863, 0.8715], ["O", 0.0891, 0.8774, 0.1257], ["O", 0.2038, 0.6303, 0.0226], ["O", 0.0223, 0.5512, 0.3544], ["O", 0.9195, 0.9751, 0.8999], ["O", 0.1975, 0.4959, 0.7944], ["Ca", 0.1633, 0.222, 0.3501], ["Al", 0.54, 0.6269, 0.8014], ["Al", 0.0489, 0.2888, 0.547], ["Ca", 0.9958, 0.5507, 0.7094], ["O", 0.2015, 0.3994, 0.0558], ["Ca", 0.3784, 0.0941, 0.2471], ["O", 0.1366, 0.0462, 0.3566], ["O", 0.4537, 0.4637, 0.1087], ["N", 0.5414, 0.5564, 0.6653], ["O", 0.0174, 0.1007, 0.0638], ["O", 0.9167, 0.1578, 0.8347], ["Ca", 0.3366, 0.4569, 0.948], ["Ca", 0.3407, 0.3417, 0.1788], ["O", 0.5313, 0.195, 0.5918], ["Ca", 0.5279, 0.0087, 0.009], ["Ca", 0.8719, 0.5957, 0.2344], ["Ca", 0.5857, 0.9553, 0.7237], ["Ca", 0.2703, 0.9592, 0.4648], ["Ca", 0.7305, 0.4858, 0.7601], ["Ca", 0.3574, 0.2036, 0.5377], ["Ca", 0.0724, 0.871, 0.3093], ["Ca", 0.2277, 0.3277, 0.7205], ["O", 0.7491, 0.8299, 0.7269]]}, "run_times": ["r²SCAN and HSE06 on the channel's crystal in our DFT code (4 atoms): 11 s on 16 vCPUs (Intel Xeon).", "melt, quench and vibrations of the glass with PET-MAD, 6 runs (116 atoms): 1,103 to 1,540 s each on 4 vCPUs (AMD EPYC, Intel Xeon).", "r²SCAN relaxation of the glass in our DFT code, 6 runs (116 atoms): 385 to 1,664 s each on 16 vCPUs (Intel Xeon).", "levels of the glass in our DFT code, once with HSE06 and twice with dielectric-dependent PBE0, 6 runs (116 atoms): 487 to 954 s each on 16 vCPUs (Intel Xeon).", "melt and quench of the insulator on the channel with PET-MAD, 10 runs (297 atoms): 513 to 1,358 s each on 16 vCPUs (AMD EPYC, Intel Xeon).", "r²SCAN relaxation of the stack in our DFT code, 10 runs (387 atoms): 1,039 to 2,640 s each on 16 vCPUs (Intel Xeon)."]}